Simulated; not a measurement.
{"formula": "Nd4MnOSe6", "space_group": "P6_3mc", "property": "magnetic ordering temperature, exchange couplings and magnons", "method": {"name": "r²SCAN fit to collinear orders' energies, with a classical Monte Carlo", "program": "Our DFT code and UppASD 6.0.2", "known_error": "On insulators in our tests, it came within a quarter of the measured ordering temperature for 8 of 17, and was mostly too high."}, "notes": ["These values belong to the calculated collinear order, which may well not be the real one, and another order would have others.", "The couplings are from the energies of collinear orders, with the relaxed crystal held. 10 runs were made, in cells of up to 48 atoms. The k-meshes have 12 to 36 points.", "The Curie–Weiss temperature is much rougher than an ordering temperature, and can have the wrong sign where couplings compete.", "A coupling's neighbours are the number of such pairs that an atom of its first site has, on average.", "With the same couplings, quantum spins S would have mean-field and Curie–Weiss temperatures (S + 1)/S times as large as these classical ones.", "For Cr, Mn, Fe and Ni, r²SCAN's couplings are about 1.2 to 2.2 times too strong (judging by Alaei et al., arXiv:2504.15764). Classical spins order too low, which partly hides that in the temperature.", "The remaining notes are on the crystal's structure and ground state.", "Nd is calculated as trivalent, with its 4f electrons held in the core, so their moment and levels are left out. Its PAW file is pslibrary's, regenerated with an added f projector that was set by agreement with VASP.", "r²SCAN can choose the wrong magnetic order, or give one to a crystal that really has none."], "caution": "Some of these results are doubtful; see the notes after them.", "values": {"neel_temperature_without_4f_moments_K": null, "mean_field_temperature_without_4f_moments_K": 111, "curie_weiss_temperature_without_4f_moments_K": -124, "model_keeps_the_order": true, "magnon_bandwidth_meV": 11, "fastest_magnon_speed_km_per_s": 5.7, "mean_spins_with_what_they_induce_μB": {"Mn": 5.0}, "chief_couplings": [{"pair": "Mn–Mn", "distance_Å": 3.51, "neighbours": 2, "spins": "opposed", "J_meV": -15.2}, {"pair": "Mn–Mn", "distance_Å": 7.01, "neighbours": 2, "spins": "parallel", "J_meV": -0.8}]}, "structure": {"cell": {"a": 9.671, "c": 7.012}, "sites": [["Nd", "2b", "1/3", "2/3", 0], ["Nd", "6c", 0.2008, 0.7992, 0.454], ["Mn", "2a", 0, 0, 0.2851], ["O", "2b", "1/3", "2/3", 0.3355], ["Se", "6c", 0.1266, 0.8734, 0.0587], ["Se", "6c", 0.4689, 0.5311, 0.7381]], "relaxed_in": "r²SCAN", "starting_structure": "a measured one from the Crystallography Open Database"}, "ground_state": {"method": "r²SCAN", "program": "our DFT code", "energy_above_hull_meV_per_atom": 18, "magnetic_order_without_4f_moments": "antiferromagnetic"}, "notes_on_the_results": {"notes": ["They are fitted to E = −Σ J e·e over pairs of unit vectors, so a positive J favours parallel spins. There are 3 couplings, out to 9.7 Å, which take in those of longer bonds. Of the couplings, 1 is too small to tell from none, and taken as none. The fit misses the energies by 0.22 meV per spin, where those energies span 31 meV per spin. The 4f spins of Nd are left out, since those electrons are held in the core. So these results are for the other spins alone. In the real crystal the 4f spins couple to those, which can change the order, its temperature and its magnons, most where the other spins' own couplings are weak.", "All of one atom's couplings add up to: Mn +28.8 meV. In such a sum each counts as positive where it favours this order. In the model, parallel spins lie 30 meV per spin above this order, with the structure held.", "In the model this order is stable against every small turn, so no spiral, canting or other order lies lower.", "In a classical Monte Carlo (UppASD) it orders at 3.6 K, against 111 K in mean field. Its couplings of over a twentieth of the strongest join the spins only into chains. The Monte Carlo's figure then rests on what little holds the order together, and on the shape of the sample that was simulated, so it isn't given as a value. Whether and where the real crystal orders would also depend on quantum fluctuations and on the anisotropy, which is left out.", "The magnons are from linear spin-wave theory without anisotropy. The long waves' speed in the slowest direction couldn't be settled.", "The remaining notes are on the crystal's structure and ground state.", "Without a U, the gap in r²SCAN of a compound with moments on an open d shell can be several times too narrow."]}, "run_times": {"this_property": ["Our DFT code, r²SCAN single point, 2 runs (24 atoms, 36 k-points, spin-polarised): 65 to 79 s each on 4 vCPUs (AMD EPYC).", "Our DFT code, r²SCAN single point, 8 runs (48 atoms, spin-polarised): from 32 s (12 k-points) to 56 s (16 k-points) on 16 vCPUs (AMD EPYC), summing to 5.7 min.", "UppASD, classical Heisenberg Monte Carlo temperature scan with the model's ground state and spin waves (2 spins and 4 couplings per cell, supercells of some thousands of spins): 35 s on 16 vCPUs (AMD EPYC).", "Together these used 1.8 vCPU-hours."]}}